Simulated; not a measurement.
{"formula": "CoNiPt2", "space_group": "Cmmm", "property": "magnetic ground state among collinear orders", "method": {"name": "r²SCAN", "program": "our DFT code", "known_error": "On metals of V to Ni other than oxides and halides in our tests, it told rightly whether a magnet has a net moment or is an antiferromagnet in 82 of 96, made strong magnets' net moments 14% too large on average, and gave moments to 13 of 22 that have no magnetic order. Its competing phases and elements may have used any of our builds. Put on one zero, their energies agreed within 0.13 meV per atom in nine of ten, but about one magnetic run in fifty ended in another state."}, "notes": ["The moments are spins alone, and a site's is that within a sphere whose radius is about 0.4 of its atom's shortest bond.", "The values with spin–orbit coupling rest on a further run, with no atom moved and the spins started along c. All the others leave it out.", "Moments that are too large can reverse the polarisation's sign, as they do in iron.", "r²SCAN puts the magnetic metals Cr, Fe and Co too low in energy beside many of their compounds, so one that has been made can seem unstable, most of all where that element is among its competing phases.", "In our tests r²SCAN made most magnetic metals' net moments too large, a few by over half. A weak moment can be several times too large, and even a large one may not be real."], "caution": "Some of these results are doubtful; see the notes after them.", "values": {"magnetic_order": "ferromagnetic", "kind_of_order_is_decided_in_this_method": true, "net_moment_μB_per_formula_unit": 3.82, "magnetisation_T": 0.84, "site_moments_μB": {"Co": 2.21, "Ni": 1.0, "Pt": 0.41}, "spin_polarisation_at_fermi_level_percent": -58, "with_spin_orbit": {"sizes_of_spin_moments_μB": {"Co": 2.2, "Ni": 0.99, "Pt": 0.4}, "net_spin_moment_μB_per_formula_unit": 3.8}, "without_it_on_the_same_k_points": {"sizes_of_spin_moments_μB": {"Co": 2.21, "Ni": 1.01, "Pt": 0.41}, "net_spin_moment_μB_per_formula_unit": 3.84}, "list_of_orders": [{"order": "parallel spins", "energy_meV_per_magnetic_atom": 0}, {"order": "spins opposed in none of the Co–Co pairs at 2.71 Å, none of the Co–Ni pairs at 2.71 Å and all at 3.63 Å", "energy_meV_per_magnetic_atom": 35}, {"order": "spins opposed in all of the Co–Co pairs at 2.71 Å, all of the Co–Ni pairs at 2.71 Å and all at 3.63 Å", "energy_meV_per_magnetic_atom": 62}]}, "structure": {"cell": {"a": 5.422, "b": 7.242, "c": 2.709}, "sites": [["Co", "2a", 0, 0, 0], ["Ni", "2b", 0.5, 0, 0], ["Pt", "4f", 0.25, 0.25, 0.5]], "relaxed_in": "r²SCAN", "starting_structure": "a calculated one from the Alexandria database"}, "ground_state": {"method": "r²SCAN", "program": "our DFT code", "energy_above_hull_meV_per_atom": 3}, "repeats": [{"of": "relaxation and ground state", "report": ["VASP relaxed CoNiPt₂ again in r²SCAN, from our DFT code's structure but with its own starting spins, with VASP's own PAW files and energies of the elements. Our DFT code's values are in brackets.", "It has space group Cmmm, with a = 5.420 Å (5.422 Å), b = 7.247 Å (7.242 Å), c = 2.709 Å (2.709 Å).", "Formation energy: −0.138 eV per atom (−0.137).", "Volume: 13.30 Å³ per atom (13.30).", "Gap: 0.00 eV (0.00).", "Net moment: 3.84 μB per formula unit (3.82).", "Largest site moment: 2.21 μB (2.21).", "Magnetism: ferromagnetic, with a net moment of 3.84 μB per formula unit (μ₀M = 0.841 T). The moments within atomic spheres, whose radii are about 0.4 of each atom's shortest bond and so grow with it, are Co 2.21, Ni 1.02, Pt 0.41 μB.", "This is the lowest state found from 13 collinear starts. On the structure relaxed from parallel spins, rougher runs with fewer k-points give the states these energies in meV per Co or Ni atom, by the share of pairs that are opposed: parallel, 0; none of Co–Co at 2.70 Å, none of Co–Ni at 2.71 Å and all at 3.62 Å, +37; all of Co–Co at 2.70 Å, all of Co–Ni at 2.71 Å and all at 3.62 Å, +62. With each relaxed and with the full k-points, the best other state lies 34 meV per Co or Ni atom higher. The list leaves out further states, from +66 up."], "run_times": {"this_calculation": ["VASP, r²SCAN single point, 13 runs (light settings): from 2.8 min (4 atoms, 640 k-points) to 39 min (4 atoms, 660 k-points, spin-polarised) on 4 vCPUs, summing to 5.0 h.", "VASP, r²SCAN single point, 5 runs (spin-polarised): from 8.8 min (8 atoms, 320 k-points, light settings) to 23 min (16 atoms, 160 k-points, light settings) on 16 vCPUs, summing to 76 min.", "The learned potential PET-OMat, finite-difference Hessian to precondition DFT's relaxation, 5 runs: from 6 s (4 atoms) to 14 s (8 atoms) on 4 vCPUs, summing to 51 s.", "VASP, r²SCAN relaxation, 4 runs (spin-polarised): from 15 min (8 atoms, 440 k-points, 2 steps) to 77 min (4 atoms, 2,000 k-points, 2 steps) on 16 vCPUs, summing to 2.3 h.", "VASP, r²SCAN relaxation (8 atoms, 432 k-points, spin-polarised, 2 steps): 18 min on 32 vCPUs (AMD EPYC).", "VASP, r²SCAN single point with band energies (4 atoms, 2,000 k-points, bands at 336 k-points, spin-polarised): 52 min on 16 vCPUs (AMD EPYC).", "Together these used 100 vCPU-hours."]}}], "notes_on_the_results": {"notes": ["By their coarse meshes of k-points, the list's energies can be several meV off.", "The polarisation is averaged over about 0.1 eV, and is negative since it favours the minority spin.", "This is the lowest state found from 13 collinear starts. The list's distances and energies, per Co or Ni atom, are from rougher runs with fewer k-points, on the structure relaxed from parallel spins. With the two compared states relaxed and with the full k-points, the best other state lies 33 meV per Co or Ni atom higher. The list leaves out further states, from +63 up."]}}